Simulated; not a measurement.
{"formula": "BaNb4O11", "space_group": "P6_322", "property": "electric field gradients and quadrupole couplings", "method": {"name": "r²SCAN", "program": "dft", "known_error": "In our tests on 74 crystals, 83 quadrupole couplings of various elements lay typically 10% from the measured ones, and within 25% four times in five, though small ones can be far off."}, "notes": ["The gradients are for atoms at rest. Vzz is the tensor's principal value of largest size. A coupling is the size of eQVzz/h, for the isotope's tabulated quadrupole moment Q (Stone, IAEA, INDC(NDS)-0833, 2021). A site's number counts its element's sites in the structure's order.", "The remaining notes are on the crystal's structure and ground state.", "In a wide-gap oxide of Ti, V, Nb, Ta, Mo or W, the gap in r²SCAN is typically 0 to 15% below the measured edge of absorption, by our tests."], "caution": "Some of these results are doubtful; see the notes after them.", "structure": {"cell": {"a": 6.335, "c": 12.458}, "sites": [["Ba", "2c", "1/3", "2/3", 0.25], ["Nb", "2d", "1/3", "2/3", 0.75], ["Nb", "6g", 0.6474, 0, 0], ["O", "4f", "1/3", "2/3", 0.0329], ["O", "6g", 0.2405, 0, 0], ["O", "12i", 0.0716, 0.437, 0.6519]], "relaxed_in": "r²SCAN", "starting_structure": "a calculated one from the Materials Project"}, "values": {"sites": {"Ba": {"Vzz_1e21_V_per_m2": -6.72, "asymmetry": 0.0, "isotope": "137Ba", "quadrupole_coupling_size_MHz": 38.4, "highest_NQR_line_MHz": 19.2}, "Nb1": {"Vzz_1e21_V_per_m2": -8.32, "asymmetry": 0.0, "Vzz_axis": "along c", "isotope": "93Nb", "quadrupole_coupling_size_MHz": 64.4, "highest_NQR_line_MHz": 10.7}, "Nb2": {"Vzz_1e21_V_per_m2": 12.3, "asymmetry": 0.98, "isotope": "93Nb", "quadrupole_coupling_size_MHz": 95.0, "highest_NQR_line_MHz": 14.5}, "O1": {"Vzz_1e21_V_per_m2": -3.04, "asymmetry": 0.0, "isotope": "17O", "quadrupole_coupling_size_MHz": 1.88, "highest_NQR_line_MHz": 0.564}, "O2": {"Vzz_1e21_V_per_m2": 2.86, "asymmetry": 0.08, "isotope": "17O", "quadrupole_coupling_size_MHz": 1.77, "highest_NQR_line_MHz": 0.53}, "O3": {"Vzz_1e21_V_per_m2": -2.42, "asymmetry": 0.73, "isotope": "17O", "quadrupole_coupling_size_MHz": 1.5, "highest_NQR_line_MHz": 0.414}}}, "ground_state": {"method": "r²SCAN", "program": "dft", "energy_above_hull_meV_per_atom": 22, "magnetic_order": "none"}, "notes_on_the_results": {"notes": ["By Löwdin's projections, Nb1's d orbitals hold 2.97 electrons, and dxy + dx²−y² − (dxz + dyz)/2 − dz² is −0.02, with z along the axis of Vzz; Nb2's d orbitals hold 2.97 electrons, and dxy + dx²−y² − (dxz + dyz)/2 − dz² is +0.05, with z along the axis of Vzz. These counts move charge from anions to cations, so they compare only between sites with like neighbours, and to about 0.03 electron. A positive imbalance makes Vzz more positive, but uneven p orbitals, which aren't counted, often outweigh it.", "Where the asymmetry is near 1, Vzz's sign and axis say little."]}, "run_times": {"this_property": ["r²SCAN single point with electric field gradients (32 atoms, 108 k-points): 35 s on 4 vCPUs (AMD EPYC).", "r²SCAN single point (32 atoms, 108 k-points): 51 s on 4 vCPUs (AMD EPYC).", "Together these used 5.7 vCPU-minutes."]}}